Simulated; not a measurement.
{"formula": "Lu3Ni7B2", "space_group": "P6_3/mmc", "property": "Bader charges", "method": {"name": "r²SCAN, with Bader's analysis of the density", "program": "our DFT code", "known_error": "In our tests on over 100 crystals, our DFT code's and VASP's mean charges of an element differed by 0.01 e in the median, and by about 0.3 e at most, in perchlorates, where our DFT code's match a calculation with all the electrons."}, "notes": ["Sites are numbered by element in the order of the structure's list, and are given only where an element's atoms differ by 0.05 e or more.", "A Bader charge is not an oxidation state: in a salt it's usually smaller, and in an alloy it also counts how the atoms share the space.", "Our own script averages the atoms' charges, and gives any maximum of the density on a bond between two like atoms of a non-metal or metalloid to those atoms.", "Electrons between the atoms, as in an electride, count as an atom's unless the density has a maximum there."], "values": {"mean_charges_e": {"Lu": 1.5, "Ni": -0.54, "B": -0.35}, "charges_of_unlike_sites_e": {"Lu1": 1.62, "Lu2": 1.43, "Ni1": -0.74, "Ni2": -0.51}, "mean_basin_volumes_Å3": {"Lu": 13.7, "Ni": 13.4, "B": 8.0}}, "structure": {"cell": {"a": 4.972, "c": 14.088}, "sites": [["Lu", "2c", "1/3", "2/3", 0.25], ["Lu", "4f", "1/3", "2/3", 0.0328], ["Ni", "2a", 0, 0, 0], ["Ni", "12k", 0.1657, 0.3314, 0.6478], ["B", "2b", 0, 0, 0.25], ["B", "2d", "1/3", "2/3", 0.75]], "relaxed_in": "r²SCAN", "starting_structure": "a calculated one from the Materials Project"}, "ground_state": {"method": "r²SCAN", "program": "our DFT code", "energy_above_hull_meV_per_atom": 0, "magnetic_order": "none"}, "run_times": {"this_property": ["Our DFT code, r²SCAN single point with Bader charges (24 atoms, 400 k-points): 44 s on 16 vCPUs (AMD EPYC)."]}}